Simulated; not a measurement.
{"formula": "MgNb2Ir3Sb3", "space_group": "Cc", "property": "band gap under pressure", "method": {"name": "r²SCAN, from cells of slightly less and more volume with the shape and atoms relaxed, at 0 K", "program": "dft", "known_error": "In our tests of r²SCAN on nine mostly stiff crystals without moments, the gap's dE/d ln V was on average 1.0 eV from the measured one and its dE/dP 7 meV per GPa, though a soft crystal's error per GPa can be many times that."}, "notes": ["The slopes leave out spin–orbit coupling, which can change them."], "caution": "Some of these results are doubtful; see the notes after them.", "structure": {"cell": {"a": 7.61, "b": 13.176, "c": 7.618, "beta": 109.52}, "sites": [["Mg", "4a", 0, 0.0856, 0], ["Nb", "4a", 0.0024, 0.2514, 0.505], ["Nb", "4a", 0.0046, 0.4169, 0.005], ["Ir", "4a", 0.3649, 0.407, 0.1148], ["Ir", "4a", 0.3722, 0.2408, 0.6367], ["Ir", "4a", 0.3953, 0.0833, 0.1361], ["Sb", "4a", 0.2417, 0.0776, 0.7562], ["Sb", "4a", 0.2506, 0.247, 0.2576], ["Sb", "4a", 0.2654, 0.4198, 0.7484]], "relaxed_in": "r²SCAN", "starting_structure": "a calculated one from the Open Quantum Materials Database"}, "values": {"gap_slope_with_pressure_meV_per_GPa": -0.4, "gap_slope_with_log_volume_eV": 0.07, "least_direct_gap_slope_with_log_volume_eV": -0.17, "hydrostatic_bulk_modulus_GPa": 163}, "ground_state": {"method": "r²SCAN", "program": "dft", "energy_above_hull_meV_per_atom": 0, "band_gap_eV": 0.79, "band_gap_with_spin_orbit_eV": 0.71, "magnetic_order": "none"}, "notes_on_the_results": {"notes": ["With 2% less and more volume (steps of 0.02 in ln V), and the shape and atoms relaxed, the pressure changes by +3.42 and −3.11 GPa, which is a bulk modulus of 163 GPa. Each 1% of volume changes a by 0.34%, b by 0.33% and c by 0.33%, and the angles too.", "The r²SCAN gap changes by −2 meV when squeezed and by +1 meV when stretched, so dE/d ln V is 0.07 eV and dE/dP is −0.4 meV per GPa.", "The least direct gap changes by +3 meV when squeezed and by −4 meV when stretched, so its dE/d ln V is −0.17 eV and its dE/dP is 1.1 meV per GPa.", "A slope of under 1 eV in the volume is within the method's error, so even its sign is unsure.", "The remaining notes are on the crystal's structure and ground state.", "Without spin–orbit coupling, a narrow gap in r²SCAN of a compound of Sb, Te, Hg or Tl can be too wide as well as too narrow."]}, "run_times": {"this_property": ["r²SCAN relaxation in a fixed cell, 7 runs (18 atoms, 96 k-points): from 27 s (4 steps) to 3.0 min (5 steps) on 16 vCPUs, summing to 8.7 min.", "r²SCAN single point with band energies, 3 runs (18 atoms, 4×4×4 k-mesh): from 13 s (bands at 45 k-points) to 18 s (bands at 44 k-points) on 16 vCPUs (AMD EPYC), summing to 47 s.", "Together these used 2.5 vCPU-hours."]}}